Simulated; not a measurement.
{"title": "A matched pair for the selective deposition of Ru: Ru(PhEt)(Et-chd), with SiMe₂(NMe₂)₂ as the inhibitor, on Cu(111) and on SiOCH", "precursor": "Ru(PhEt)(Et-chd) [(1-ethyl-1,4-cyclohexadiene)(ethylbenzene)ruthenium]", "inhibitor": "SiMe₂(NMe₂)₂ [bis(dimethylamino)dimethylsilane]", "co-reactant": "H₂ [hydrogen]", "series": ["Selective deposition: each precursor, after SiMe₂(NMe₂)₂ [bis(dimethylamino)dimethylsilane], on two surfaces. The first is bare Cu(111), and the second is methylated amorphous SiO₂ (a model of SiOCH), with 2.8 Si–CH₃ and 1.4 OH per nm²", "Selective deposition: Ru(PhEt)(Et-chd) [(1-ethyl-1,4-cyclohexadiene)(ethylbenzene)ruthenium], after each inhibitor, on two surfaces. The first is bare Cu(111), and the second is methylated amorphous SiO₂ (a model of SiOCH), with 2.8 Si–CH₃ and 1.4 OH per nm²"], "method": "Plane-wave PAW DFT, on periodic slabs. Learned potentials quenched any glass and proposed the poses and paths, and r²SCAN+rVV10 refined the lowest, so it gives the structures, bond lengths and charges. The other functionals' energies are single points on those structures, with hybrids only where the slab has a gap. A lower pose or path may exist, and only a few sorts of first reaction were searched. On a layer those were up to three sorts at what is left of the surface, and one attack on the inhibitor.", "known_errors": "Such calculations failed our test of whether they predict a measured selectivity. A kinetic rule, which we fixed beforehand, turned their energies into a call of growth on one surface, on the other, or with no selectivity. It was right for 22 of 50 published cases (44%), where always saying “no selectivity” is right for 25. Of the 25 selective cases it got 6 and had 3 backwards, and it called 9 of the other 25 selective. Where all the functionals agreed it was right for 19 of 38. On 24 further cases it got 11, as does that same guess. This tests the slabs, the energies and that rule together, and says nothing of any one energy's accuracy. The simpler comparisons of rates that are given here weren't tested themselves, and neither they nor the methods' agreement should be read as a forecast of whether or where a film grows. Each surface is one small, ideal patch, which is taken to stay as it is. A rate is that of the most reactive site that was found, however scarce, so a face with few such sites can seem as reactive as one with many. Steps, grain boundaries, dirt, later reactions, the precursor's decomposition in the gas and the growth of nuclei are left out, so a ratio of first steps' rates isn't a film's selectivity. This method's transition states missed our check against measurements: r²SCAN+rVV10 put 18 of 19, mostly of small molecules on silicon and metals, lower against the gas than experiments do, and was off by 0.38 eV on average (76% of their mean size, or 3.7 decades in a rate at 250 °C), and rev-vdW-DF2 by 0.30 eV (59%). A second check judged r²SCAN+rVV10's mean errors by pass marks that we fixed beforehand. Its measurements are mostly of small molecules, and its desorptions mostly of weakly bound ones, near 200 K. The 55 free-energy barriers to desorption from metals were 22% off, mostly too high, which passes, but is no better than guessing one value for all (rev-vdW-DF2 was 30% off, mostly too low, and misses). Without Au and Ag r²SCAN+rVV10's error is 32%, which would miss. The 31 on bare oxides and graphite were 18% off, which passes (rev-vdW-DF2 was 29% off, and misses). The 20 prefactors of desorption were 1.5 decades off, mostly too high, which only just passes, but is no better than guessing one value for all. The 16 free-energy barriers to a first reaction on metals were 26% off, mostly too low, which misses (rev-vdW-DF2 was 26% off, mostly too low, and misses). The 14 free-energy barriers to a layer's decomposition on metals were 51% off, mostly too high, which misses, and is no better than guessing one value for all (rev-vdW-DF2 was 50% off, and misses). The worst was four times too high, in a perfect layer that left its fragments no free site, and 3 more layers gave no value. The 10 chances that a precursor reacts at a collision were 4.2 decades off, too high in 8, which misses, and is no better than guessing one value for all (rev-vdW-DF2 was 4.0 decades off, too high in 8, and misses). About half of those references are our estimates from the dose that saturates a face, whereas the calculation is for its best site. The 12 chances that H₂ or CH₄ reacts at a collision with a metal were 1.6 decades off, too high in 12, which passes (rev-vdW-DF2 was 1.0 decades off, too high in 10, and passes). The 43 full layers' densities were 27% off, which misses. On metals the outcome was right for 42 of 43 molecules that react on heating, and 18 of 27 that leave whole, which misses. Another 5 of its slowest cases hadn't ended. No rate was checked for a precursor of Mo, Ru or Hf, on a native oxide, or for any precursor on a layer. The SiOCH slab may not be in its lowest form. ", "definitions": "Energies are electronic ones, in eV, with no zero-point term. A binding energy, a top and a reaction energy count from the surface and the molecule apart, and are negative where they lie lower. A reaction's top is its highest saddle, or what stands in for one, and its products may lie higher still. Its barrier is that top above the whole molecule's bound state, as it's given. No barrier was searched between that state and the gas or a path's start, so the desorption barrier is taken as the binding's size. A reaction's values are those of the site where its path was followed, and its product may lie lower at another. A table of the fastest reaction's rates takes each method's own fastest at each temperature. But on a layer each reaction's way in from the gas was followed too, and gives the top where it's the harder step. A layer's loss counts from the intact layer, with any co-reactant apart. It's that of one of the better-held molecules, so a weaker one may go sooner, and the last ones later. A method that has no value for it is given r²SCAN+rVV10's in the fates. Those and the uptakes are a freshly dosed layer's, before any co-reactant. A star marks what is bound to the surface, and ·H a molecule or ligand that has taken up a hydrogen.", "rates": {"about": "Rates are by transition-state theory, from each named method's energies on r²SCAN+rVV10's structures, with a value for each temperature. The spread is the range of the methods' logarithms. rev-vdW-DF2 and optB88-vdW are close kin, so their agreement shows little. Gases are ideal, with their translation, rigid rotation, symmetry number and spin. Calculated vibrations are r²SCAN+rVV10's harmonic ones, of the whole molecule and of the surface's light atoms that it engages. A small imaginary one counts as real, and any under 50 cm⁻¹ is raised to that. Estimated vibrations come from a rule of ours, which turns a gas's rigid motions into soft vibrations and is fitted to calculated ones, so their prefactors are only typical ones. On 919 calculated states, most of them outside that fit, it misses the free energy's thermal part by 12% on average (about 13-fold in a rate at 280 °C), and by far more with bulky ligands, so it's shifted to match a like calculated state where there is one. For a bulky precursor that is bonded or reacting on an insulator's layer, that shift instead comes from fits of ours to how tightly its structure is held, made on about 4,000 calculated states. With each face left out in turn, they miss those states' thermal part by 5% on average (about threefold in a rate at 250 °C). They're less sure in the most crowded states, and at a top that is no saddle. Every site is taken to cover 0.2 nm², to match the calculated one, to ignore its neighbours and to trap each molecule that strikes it while it's empty. Desorption follows from that by detailed balance. “At once” marks a constant over kT/h, about 10¹³ s⁻¹, where this theory fails and no spread is given. A reaction's rate is how fast an unreacted site is converted for good, if that were its only reaction. A product can fall back until its by-product leaves, or until a further step uses it up, which is assumed to take a second. Only the time that a site spends unreacted is counted, so a rate can exceed that step's. A layer's group that leaves as a molecule counts as lost only once it's in the gas. An H atom that splits off an arriving molecule on a metal is assumed not to return. The rate includes the wait for a molecule, so it can't exceed the collisions, and methods that all reach that limit may still differ on the barrier. Tunnelling, other conformers and a weakly bound molecule's free gliding are left out, so the spread isn't the whole error. These are single steps on an ideal face, and not rates of growth.", "celsius": [150, 250, 350], "pressures_Pa": {"precursor": 10, "inhibitor": 100, "co-reactant": 100}}, "surfaces": {"Cu(111)": {"is": "bare Cu(111)", "work_function_eV": {"r²SCAN+rVV10": 4.94}}, "SiOCH": {"is": "methylated amorphous SiO₂ (a model of SiOCH), with 2.8 Si–CH₃ and 1.4 OH per nm²", "note": "This is one patch of 1.5 nm² of one glass, whose sites differ from each other and from other patches'. It has strained small rings, and hollows about 5 Å deep. Its methyls are all on top, where a real low-k film also has them inside, and often pores.", "slab's_band_edges_from_the_vacuum_eV": {"r²SCAN+rVV10": {"highest_filled": -7.73, "lowest_empty": -1.43}, "HSE06-D3(BJ)": {"highest_filled": -8.57, "lowest_empty": -1.24}}}}, "precursor_on_the_clean_surfaces": {"Cu(111)": {"cell": "1.48 nm², 108 atoms before the gas, 3×3 k-points and 510 eV", "whole_molecule": {"held_by": "no bond or hydrogen bond, going by distances", "shortest_distances_Å": {"its H to the face's Cu": 1.99}, "bader_charge_of_the_bound_molecule_e": 0.04, "binding_energy_eV": {"r²SCAN+rVV10": -1.29, "rev-vdW-DF2": -0.93, "optB88-vdW": -1.11, "spread": "0.36 eV (28%)"}, "vibrations": "calculated", "desorption": {"log10_prefactor_per_second_at_250_C": 17.7, "log10_rate_constant_per_second": {"r²SCAN+rVV10": [2.9, 5.8, 7.7], "rev-vdW-DF2": [7.2, 9.3, 10.6], "optB88-vdW": [5.1, 7.5, 9.1], "spread": [4.3, 3.5, 2.9]}}}, "fastest_reaction_by_r²SCAN+rVV10_at_250_C": {"equation": "Ru(PhEt)(Et-chd) → Ru(PhEt)* + Et-chd*", "doubts": ["Some of these results are doubtful; see the notes after them."], "sort": "scission of its Ru–Et-chd bond", "lengths_at_its_top_Å": {"Ru–C, parting": 2.18}, "bader_charge_of_the_gas's_atoms_at_its_end_e": 0.18, "barrier_eV": {"r²SCAN+rVV10": 1.01, "rev-vdW-DF2": 1.14, "optB88-vdW": 0.93, "spread": "0.21 eV (21%)"}, "reaction_energy_eV": {"r²SCAN+rVV10": -1.99, "rev-vdW-DF2": -1.41, "optB88-vdW": -1.74, "spread": "0.58 eV (29%)"}, "vibrations": "calculated", "log10_prefactor_per_second_at_250_C": 14.5, "notes_on_the_results": {"doubts": ["One of its bonds parts where no saddle was located, so its saddle is that of another stage.", "Its saddle is very loose, or another motion's."]}}, "other_reactions": [{"equation": "Ru(PhEt)(Et-chd) → Ru(Et-chd)* + PhEt*", "doubts": ["Some of these results are doubtful; see the notes after them."], "r²SCAN+rVV10": {"reaction_energy_eV": -1.65}, "notes_on_the_results": {"doubts": ["Its saddle is very loose, or another motion's."]}}, {"equation": "Ru(PhEt)(Et-chd) → C₁₆H₂₁Ru* + H*, by C–H scission", "doubts": ["Some of these results are doubtful; see the notes after them."], "r²SCAN+rVV10": {"reaction_energy_eV": -0.73}, "notes_on_the_results": {"doubts": ["Another proposed path, which might be lower, came to nothing in DFT."]}}, {"equation": "Ru(PhEt)(Et-chd) → RuC₈H₁₂* + C₈H₁₀*", "doubts": ["Its top is the highest structure on the lowest way through all that DFT's search calculated, and may be no true saddle.", "Some of these results are doubtful; see the notes after them."], "r²SCAN+rVV10": {"reaction_energy_eV": -1.7}, "notes_on_the_results": {"doubts": ["Its reaction energy is that of a lower form of the product, to which no way was calculated."]}}]}}, "inhibitor_on_the_clean_surfaces": {"Cu(111)": {"cell": "0.88 nm², 64 atoms before the gas, 4×4 k-points and 510 eV", "whole_molecule": {"held_by": "no bond or hydrogen bond, going by distances", "shortest_distances_Å": {"its N to the face's Cu": 2.35}, "its_most_stretched_bond": "Si–N, by 3%", "bader_charge_of_the_bound_molecule_e": 0.01, "binding_energy_eV": {"r²SCAN+rVV10": -1.16, "rev-vdW-DF2": -0.77, "optB88-vdW": -0.94, "spread": "0.39 eV (34%)"}, "vibrations": "calculated", "desorption": {"log10_prefactor_per_second_at_250_C": 19.7, "log10_rate_constant_per_second": {"r²SCAN+rVV10": [6.9, 9.4, 11.0], "rev-vdW-DF2": [11.5, "at once", "at once"], "optB88-vdW": [9.5, 11.5, 12.8], "spread": [4.6, null, null]}}}, "fastest_reaction_by_r²SCAN+rVV10_at_250_C": {"equation": "SiMe₂(NMe₂)₂ → C₆H₁₇N₂Si* + H*, by C–H scission", "doubts": ["Some of these results are doubtful; see the notes after them."], "sort": "scission of one of its C–H bonds", "lengths_at_its_top_Å": {"C–H, parting": 1.96}, "bader_charge_of_the_gas's_atoms_at_its_end_e": -0.38, "barrier_eV": {"r²SCAN+rVV10": 1.09, "rev-vdW-DF2": 0.92, "optB88-vdW": 0.98, "spread": "0.17 eV (16%)"}, "top_eV": {"r²SCAN+rVV10": -0.06, "rev-vdW-DF2": 0.15, "optB88-vdW": 0.04, "spread": "0.21 eV"}, "reaction_energy_eV": {"r²SCAN+rVV10": -0.47, "rev-vdW-DF2": -0.07, "optB88-vdW": -0.18, "spread": "0.40 eV (85%)"}, "vibrations": "calculated", "log10_prefactor_per_second_at_250_C": 14.9, "notes_on_the_results": {"doubts": ["By r²SCAN+rVV10 at 250 °C its H could return within a second, so its rate holds only if that H is carried off.", "Its reaction energy is that of a lower form of the product, to which no way was calculated."]}}, "log10_rate_of_the_fastest_reaction_per_site_per_second": {"r²SCAN+rVV10": [1.8, 1.5, 1.3], "rev-vdW-DF2": [-0.7, -0.6, -0.5], "optB88-vdW": [0.6, 0.5, 0.4], "spread": [2.5, 2.1, 1.8]}, "other_reactions": [{"equation": "SiMe₂(NMe₂)₂ → SiMe₂(NMe₂)* + NMe₂*", "doubts": ["Some of these results are doubtful; see the notes after them."], "r²SCAN+rVV10": {"top_eV": 0.23, "reaction_energy_eV": -0.65}, "notes_on_the_results": {"doubts": ["At 250 °C its product mostly falls back.", "Another proposed path, which might be lower, came to nothing in DFT.", "On its path the molecule comes near its periodic image, so the values include that contact.", "Its reaction energy is that of a lower form of the product, to which no way was calculated."]}}]}, "SiOCH": {"cell": "1.45 nm², 109 atoms before the gas, 1×1 k-points and 540 eV", "whole_molecule": {"held_by": "1 hydrogen bond between its N and the face's H", "shortest_distances_Å": {"its N to the face's H": 1.6}, "bader_charge_of_the_bound_molecule_e": 0.1, "binding_energy_eV": {"r²SCAN+rVV10": -0.92, "rev-vdW-DF2": -0.86, "optB88-vdW": -1.1, "HSE06-D3(BJ)": -0.95, "ωB97M-V": -0.9, "spread": "0.24 eV (26%)"}, "vibrations": "calculated", "desorption": {"log10_prefactor_per_second_at_250_C": 18.3, "log10_rate_constant_per_second": {"r²SCAN+rVV10": [8.5, 10.4, 11.6], "rev-vdW-DF2": [9.1, 10.8, 12.0], "optB88-vdW": [6.3, 8.6, 10.1], "HSE06-D3(BJ)": [8.0, 10.0, 11.3], "ωB97M-V": [8.6, 10.5, 11.7], "spread": [2.8, 2.2, 1.9]}}}, "fastest_reaction_by_r²SCAN+rVV10_at_250_C": {"equation": "O–H* + SiMe₂(NMe₂)₂ → O–SiMe₂(NMe₂)* + HNMe₂", "sort": "exchange of its NMe₂ with the face's O–H", "lengths_at_its_top_Å": {"O–H, parting": 1.72, "H–N, forming": 1.04, "Si–O, forming": 2.26}, "barrier_eV": {"r²SCAN+rVV10": 0.56, "rev-vdW-DF2": 0.56, "optB88-vdW": 0.52, "HSE06-D3(BJ)": 0.6, "ωB97M-V": 0.48, "spread": "0.12 eV (21%)"}, "top_eV": {"r²SCAN+rVV10": -0.36, "rev-vdW-DF2": -0.31, "optB88-vdW": -0.58, "HSE06-D3(BJ)": -0.35, "ωB97M-V": -0.42, "spread": "0.27 eV (75%)"}, "reaction_energy_with_the_by_product_in_the_gas_eV": {"r²SCAN+rVV10": -1.1, "rev-vdW-DF2": -1.01, "optB88-vdW": -1.2, "HSE06-D3(BJ)": -1.18, "ωB97M-V": -1.14, "spread": "0.19 eV (17%)"}, "desorption_barrier_of_the_by_product_eV": {"r²SCAN+rVV10": 0.42, "rev-vdW-DF2": 0.39, "optB88-vdW": 0.57, "HSE06-D3(BJ)": 0.47, "ωB97M-V": 0.46, "spread": "0.18 eV (43%)"}, "vibrations": "calculated", "log10_prefactor_per_second_at_250_C": 11.1}, "log10_rate_of_the_fastest_reaction_per_site_per_second": {"r²SCAN+rVV10": [0.3, -0.2, -0.5], "rev-vdW-DF2": [-0.3, -0.6, -0.9], "optB88-vdW": [2.9, 2.0, 1.3], "HSE06-D3(BJ)": [0.3, -0.2, -0.5], "ωB97M-V": [1.1, 0.5, 0.1], "spread": [3.2, 2.6, 2.2]}}}, "inhibitor_layers": {"Cu(111)": {"form": "a layer of SiC₆H₁₇N₂ from SiMe₂(NMe₂)₂, held by C–Cu bonds (SiMe₂(NMe₂)₂ → SiC₆H₁₇N₂* + ½ H₂)", "molecules_in_the_cell": 3, "molecules_per_nm2": 2.0, "height_Å": 6.1, "bonds_to_the_face": {"C–Cu": {"for_each_molecule": 1.7, "mean_Å": 2.16}, "N–Cu": {"for_each_molecule": 0.7, "mean_Å": 2.19}}, "share_of_the_face_hidden_from_above": 0.95, "widest_opening_from_above_Å": 1.1, "widest_opening_with_one_missing_Å": 5.5, "energy_of_adding_the_first_eV": {"r²SCAN+rVV10": -0.42, "rev-vdW-DF2": 0.03, "optB88-vdW": -0.05, "spread": "0.45 eV (107%)"}, "notes_on_the_results": {"doubts": ["By r²SCAN+rVV10 this form wouldn't be taken up in 100 s at 100 Pa and then stay for a second, between 100 and 300 °C, so the layer may not form.", "At 200 °C, with the inhibitor at 100 Pa and what it gives off at 0.1 Pa, this layer's free energy is about 1.4 eV a cell above that of the clean face, by r²SCAN+rVV10 and a lone molecule's thermal terms. So it would fill only with more of the inhibitor, or less of that gas."]}}, "SiOCH": {"form": "a layer of SiC₄H₁₂N from SiMe₂(NMe₂)₂, held by Si–O bonds, in place of some of the face's H (SiMe₂(NMe₂)₂ + H* → SiC₄H₁₂N* + C₂H₇N)", "doubts": ["Some of these results are doubtful; see the notes after them."], "molecules_in_the_cell": 1, "molecules_per_nm2": 0.7, "height_Å": 3.2, "bonds_to_the_face": {"Si–O": {"for_each_molecule": 1.0, "mean_Å": 1.64}}, "share_of_the_face_hidden_from_above": 0.26, "widest_opening_from_above_Å": 9.1, "face's_protons_left_in_the_cell": {"O–H": 1}, "energy_of_adding_the_first_eV": {"r²SCAN+rVV10": -1.12, "rev-vdW-DF2": -1.04, "optB88-vdW": -1.25, "HSE06-D3(BJ)": -1.21, "ωB97M-V": -1.17, "spread": "0.21 eV (19%)"}, "loss_by_H₂": {"equation": "C₄H₁₂NSi* + H₂ → C₄H₁₃NSi + H*", "top_eV": {"r²SCAN+rVV10": 2.5, "rev-vdW-DF2": 2.39, "optB88-vdW": 2.48, "HSE06-D3(BJ)": 2.52, "ωB97M-V": 2.64, "spread": "0.25 eV (10%)"}, "reaction_energy_with_the_by_product_in_the_gas_eV": {"r²SCAN+rVV10": 1.63, "rev-vdW-DF2": 1.53, "optB88-vdW": 1.8, "HSE06-D3(BJ)": 1.63, "ωB97M-V": 1.66, "spread": "0.27 eV (17%)"}, "vibrations": "calculated", "log10_rate_per_molecule_per_second": {"r²SCAN+rVV10": [-27.3, -21.5, -17.5], "rev-vdW-DF2": [-25.9, -20.4, -16.6], "optB88-vdW": [-27.0, -21.2, -17.3], "HSE06-D3(BJ)": [-27.5, -21.6, -17.6], "ωB97M-V": [-28.9, -22.8, -18.6], "spread": [3.0, 2.4, 2.0]}}, "notes_on_the_results": {"doubts": ["The layer that we call full hides 26% of the face, not counting the face's own groups, and has an opening 9.1 Å wide. One more molecule can be added, and only our criterion on its energy stops the layer there."]}}}, "precursor_on_a_full_layer": {"Cu(111)": "It wasn't calculated, since this layer isn't shown to stay at any of these temperatures, by any of the methods.", "SiOCH": {"cell": "1.45 nm², with 126 atoms in the slab and its layer, 1×1 k-points and a cutoff of 540 eV", "not_searched": ["The clean face's reaction O–H* + Ru(PhEt)(Et-chd) → O–Ru(Et-chd)(PhEt·H)* wasn't searched here."], "whole_molecule": {"held_by": "no bond or hydrogen bond, going by distances", "shortest_distances_Å": {"its H to an inhibitor's H": 2.22}, "height_of_its_Ru_above_the_undisturbed_layer's_highest_heavy_atom_Å": 0.5, "bader_charge_of_the_bound_molecule_e": 0.02, "binding_energy_eV": {"r²SCAN+rVV10": -0.72, "rev-vdW-DF2": -0.65, "optB88-vdW": -0.98, "HSE06-D3(BJ)": -0.8, "ωB97M-V": -0.83, "spread": "0.33 eV (46%)"}, "vibrations": "estimated", "desorption": {"log10_rate_constant_per_second": {"r²SCAN+rVV10": [11.9, "at once", "at once"], "rev-vdW-DF2": [12.6, "at once", "at once"], "optB88-vdW": [8.8, 10.8, 12.1], "HSE06-D3(BJ)": [10.9, 12.5, "at once"], "ωB97M-V": [10.5, 12.2, "at once"], "spread": [3.8, null, null]}}}, "fastest_reaction_by_r²SCAN+rVV10_at_250_C": {"equation": "O–H* + Ru(PhEt)(Et-chd) → O–Ru(PhEt)(Et-chd·H)*", "doubts": ["Some of these results are doubtful; see the notes after them."], "sort": "addition of the face's O–H to its Et-chd ligand and its Ru", "lengths_at_its_top_Å": {"O–H, parting": 1.88, "H–C, forming": 1.15, "Ru–O, forming": 2.78}, "barrier_eV": {"r²SCAN+rVV10": 1.86, "rev-vdW-DF2": 1.86, "optB88-vdW": 1.73, "HSE06-D3(BJ)": 1.95, "ωB97M-V": 1.83, "spread": "0.22 eV (12%)"}, "top_eV": {"r²SCAN+rVV10": 1.14, "rev-vdW-DF2": 1.2, "optB88-vdW": 0.75, "HSE06-D3(BJ)": 1.15, "ωB97M-V": 1.0, "spread": "0.45 eV (39%)"}, "reaction_energy_eV": {"r²SCAN+rVV10": -0.13, "rev-vdW-DF2": 0.02, "optB88-vdW": -0.48, "HSE06-D3(BJ)": -0.03, "ωB97M-V": -0.22, "spread": "0.50 eV (385%)"}, "vibrations": "estimated", "log10_prefactor_per_second_at_250_C": 12.6, "notes_on_the_results": {"doubts": ["By r²SCAN+rVV10 at 250 °C its product mostly falls back, so its rate rests on the assumed further step, and would be higher if that is quicker."]}}, "log10_rate_of_the_fastest_reaction_per_site_per_second": {"r²SCAN+rVV10": [-17.5, -15.9, -15.9], "rev-vdW-DF2": [-18.3, -17.4, -17.2], "optB88-vdW": [-12.8, -12.6, -13.1], "HSE06-D3(BJ)": [-17.6, -16.9, -16.7], "ωB97M-V": [-15.8, -15.0, -15.2], "spread": [5.5, 4.8, 4.1]}, "other_reactions": [{"equation": "Ru(PhEt)(Et-chd) → Ru(PhEt)* + Et-chd", "r²SCAN+rVV10": {"reaction_energy_with_the_by_product_in_the_gas_eV": 3.29}, "notes_on_the_results": {"doubts": ["It rises to its products, with no saddle.", "In the learned potential its products didn't keep the equation's bonds while they lay together on the surface, so only their energy apart is given."]}}, {"doubts": ["Some of these results are doubtful; see the notes after them."], "r²SCAN+rVV10": {"top_eV": 2.15, "reaction_energy_with_the_by_product_in_the_gas_eV": 1.75}, "notes_on_the_results": {"doubts": ["Its top is a constrained structure, and no saddle.", "Its top is a structure with its bonds held at the far end of the learned potential's path, which was still rising there.", "In the learned potential its products didn't keep the equation's bonds while they lay together on the surface, so only their energy apart is given.", "Other bonds changed too, or an inhibitor was pushed up, and the energies include that."]}}]}}, "precursor_on_a_layer_with_one_molecule_missing": {"Cu(111)": "It wasn't calculated, since this layer isn't shown to stay at any of these temperatures, by any of the methods.", "SiOCH": "The cell holds one molecule, so this is the clean surface."}, "comparison": {"about": "These are calculated steps on ideal slabs, and no forecast of whether or where a film grows, even where the methods agree. A rule that we built on such steps called 22 of 50 published cases of selective deposition rightly (44%), where always saying “no selectivity” gets 25. What follows comes from the same states as the rates above. The precursor's uptake is how often an empty site gains it for at least a second. Where the bound molecule stays that long, every collision is assumed to count, less any that a calculated saddle before that state turns back. Otherwise it's the collisions times the chance of its likeliest reaction that leaves its central atom there. It has a range where a product can fall back or carry that atom off, or where the whole molecule, if it ignored its neighbours, would fill most sites but leaves within a second, as the further step that uses that state up takes a second or no time. Where r²SCAN+rVV10 has a by-product leave within that second, its calculated exit is the further step, and gives no range. By our own criterion the inhibitor stays where a lone molecule takes the layer's form within 100 s at 100 Pa, and then can't return to the gas within a second. A form that loses an H to a metal, or an acidic one to a bare metallic nitride's N or a metal's adsorbed O (whose hop to the metal is assumed), stays instead unless it's over 0.2 eV uphill in free energy, with that H adsorbed or gone as H₂ at 0.1 Pa, and always where we lack the H's energy. The layer is then taken to be complete, unless heat removes one of its molecules, or takes one over the top of a scission on a metal (other than a β hydrogen's), within a second, which may only thin it, and the precursor then has no rate. Nor has it where a form that wouldn't last crosses such a top, or loses one of two fragments other than H, sooner than it returns to the gas. Otherwise, where no form stays the surface is taken to be clean, though a few molecules may still break there, and where only another form does, whose layer wasn't calculated, the precursor has no rate. A layer is full by our own cut-off on what a further molecule gains, and a missing molecule's site is as it was before the inhibitor came. Further bonds, cross-links and reactions of a molecule's leftover ligands are left out, and only a few sorts of loss were searched. A form that has given off a by-product is assumed not to return, though on a hydroxylated oxide it might, by taking a neighbouring OH's proton.", "the_inhibitor's_fate": {"Cu(111)": {"r²SCAN+rVV10": ["has no known fate (its layer's energies and a lone molecule's disagree)", "doesn't stay", "doesn't stay"], "rev-vdW-DF2": ["doesn't stay", "doesn't stay", "doesn't stay"], "optB88-vdW": ["doesn't stay", "doesn't stay", "doesn't stay"]}, "SiOCH": {"note": "These leave out its decomposition, which has no calculated rate.", "r²SCAN+rVV10": ["stays", "stays", "stays"], "rev-vdW-DF2": ["stays", "stays", "stays"], "optB88-vdW": ["stays", "stays", "stays"], "HSE06-D3(BJ)": ["stays", "stays", "stays"], "ωB97M-V": ["stays", "stays", "stays"]}}, "log10_of_the_precursor's_uptake_on_Cu(111)_over_that_on_SiOCH": {"without the inhibitor": {"r²SCAN+rVV10": ["11.5 to 13.6", "10.0 to 14.1", "8.8 to 14.5"], "rev-vdW-DF2": ["8.1 to 10.7", "6.4 to 11.0", "5.4 to 11.5"], "optB88-vdW": ["7.3 to 9.3", "6.5 to 10.7", "5.1 to 10.8"], "spread": [4.3, 3.6, 3.7]}}, "at_250_C": {"the inhibitor": "By r²SCAN+rVV10, on Cu(111) the inhibitor doesn't stay, and on SiOCH it stays. On SiOCH one more molecule would still lower the free energy, by about 0.5 eV, so a real layer may be denser, and may block better. On SiOCH the layer that we call full hides only 26% of the face, not counting any groups of the face's own. On SiOCH each of its molecules keeps a reactive group on its Si, whose further reactions are left out. On SiOCH no rate is given for the layer's loss by heat.", "without the inhibitor": "By r²SCAN+rVV10, on Cu(111) the precursor is taken up by reacting (Ru(PhEt)(Et-chd) → Ru(PhEt)* + Et-chd*), at about 10^3 s⁻¹. On Cu(111) part of that reaction's way has no calculated top, so the rate may be too high. On SiOCH the precursor is taken up by reacting (O–H* + Ru(PhEt)(Et-chd) → O–Ru(PhEt)(Et-chd·H)* (one of its paths)), at under 10^-10 s⁻¹, or at about 10^-7 s⁻¹ if the product of another path (O–H* + Ru(PhEt)(Et-chd) → O–Ru(Et-chd)(PhEt·H)*), which can fall back, is used up at once. On SiOCH that reaction may have an easier way than the one that is given, so the rate may be too low. On SiOCH the uptake leaves out one more reaction, which has no sound top, and is probably slower. Its calculated uptake is at least tenfold faster on Cu(111) by all 3 methods."}}}